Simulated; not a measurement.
{"formula": "SrAsH", "space_group": "P2_1/m", "property": "electric field gradients and quadrupole couplings", "method": {"name": "r²SCAN", "program": "dft", "known_error": "In our tests on 74 crystals, 83 quadrupole couplings of various elements lay typically 10% from the measured ones, and within 25% four times in five, though small ones can be far off."}, "notes": ["The gradients are for atoms at rest. Vzz is the tensor's principal value of largest size. A coupling is the size of eQVzz/h, for the isotope's tabulated quadrupole moment Q (Stone, IAEA, INDC(NDS)-0833, 2021).", "Our tests had no ²H."], "values": {"sites": {"Sr": {"Vzz_1e21_V_per_m2": -0.64, "asymmetry": 0.45, "isotope": "87Sr", "quadrupole_coupling_size_MHz": 4.71, "highest_NQR_line_MHz": 0.772}, "As": {"Vzz_1e21_V_per_m2": 27.9, "asymmetry": 0.0, "Vzz_axis": "towards a neighbouring H", "isotope": "75As", "quadrupole_coupling_size_MHz": 210, "highest_NQR_line_MHz": 105}, "H": {"Vzz_1e21_V_per_m2": 1.28, "asymmetry": 0.02, "isotope": "2H", "quadrupole_coupling_size_MHz": 0.088, "highest_NQR_line_MHz": 0.067}}}, "structure": {"cell": {"a": 4.382, "b": 4.775, "c": 6.473, "beta": 97.34}, "sites": [["Sr", "2e", 0.2409, 0.25, 0.2534], ["As", "2e", 0.2669, 0.25, 0.7606], ["H", "2e", 0.9634, 0.25, 0.6113]], "relaxed_in": "r²SCAN", "starting_structure": "a calculated one from the Alexandria database"}, "ground_state": {"method": "r²SCAN", "program": "dft", "energy_above_hull_meV_per_atom": 0, "magnetic_order": "none"}, "notes_on_the_results": {"notes": ["By Löwdin's projections, As's p orbital along the axis of Vzz holds 0.94 electrons, and the two across it 1.50 each on average. These counts move charge from anions to cations, so they compare only between sites with like neighbours, and to about 0.03 electron. In our tests such counts followed large changes of a gradient, but not always those of about 10%.", "The remaining notes are on the crystal's structure and ground state.", "At its size, the gap in r²SCAN is typically 20 to 40% too narrow, by our tests, and can be under half the real one."]}, "run_times": {"this_property": ["r²SCAN single point with electric field gradients (6 atoms, 280 k-points): 13 s on 4 vCPUs (Intel Xeon).", "r²SCAN single point (6 atoms, 280 k-points): 6 s on 4 vCPUs (AMD EPYC).", "Together these used 76 vCPU-seconds."]}}